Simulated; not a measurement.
{"title": "A matched pair for the selective deposition of HfO₂: HfCl₄, with SiMe₂(tBu)(NMe₂) as the inhibitor, on W(110) and on Si₃N₄", "precursor": "HfCl₄ [hafnium tetrachloride]", "inhibitor": "SiMe₂(tBu)(NMe₂) [(tert-butyl)(dimethylamino)dimethylsilane]", "series": ["Selective deposition: HfCl₄ [hafnium tetrachloride], after each inhibitor, on two surfaces. The first is bare W(110), and the second is amorphous Si₃N₄ with 4.3 NH₂ and 4.3 NH per nm²"], "method": "Plane-wave PAW DFT, on periodic slabs. Learned potentials quenched any glass and proposed the poses and paths, and r²SCAN+rVV10 refined the lowest, so it gives the structures, bond lengths and charges. The other functionals' energies are single points on those structures, with hybrids only where the slab has a gap. A lower pose or path may exist, and only a few sorts of first reaction were searched. On a layer those were up to three sorts at what is left of the surface, and one attack on the inhibitor.", "known_errors": "Such calculations failed our test of whether they predict a measured selectivity. A kinetic rule, which we fixed beforehand, turned their energies into a call of growth on one surface, on the other, or with no selectivity. It was right for 22 of 50 published cases (44%), where always saying “no selectivity” is right for 25. Of the 25 selective cases it got 6 and had 3 backwards, and it called 9 of the other 25 selective. Where all the functionals agreed it was right for 19 of 38. On 24 further cases it got 11, as does that same guess. This tests the slabs, the energies and that rule together, and says nothing of any one energy's accuracy. The simpler comparisons of rates that are given here weren't tested themselves, and neither they nor the methods' agreement should be read as a forecast of whether or where a film grows. Each surface is one small, ideal patch, which is taken to stay as it is. A rate is that of the most reactive site that was found, however scarce, so a face with few such sites can seem as reactive as one with many. Steps, grain boundaries, dirt, later reactions, the precursor's decomposition in the gas and the growth of nuclei are left out, so a ratio of first steps' rates isn't a film's selectivity. This method's transition states missed our check against measurements: r²SCAN+rVV10 put 18 of 19, mostly of small molecules on silicon and metals, lower against the gas than experiments do, and was off by 0.38 eV on average (76% of their mean size, or 3.7 decades in a rate at 250 °C), and rev-vdW-DF2 by 0.30 eV (59%). A second check judged r²SCAN+rVV10's mean errors by pass marks that we fixed beforehand. Its measurements are mostly of small molecules, and its desorptions mostly of weakly bound ones, near 200 K. The 55 free-energy barriers to desorption from metals were 22% off, mostly too high, which passes, but is no better than guessing one value for all (rev-vdW-DF2 was 30% off, mostly too low, and misses). Without Au and Ag r²SCAN+rVV10's error is 32%, which would miss. The 31 on bare oxides and graphite were 18% off, which passes (rev-vdW-DF2 was 29% off, and misses). The 20 prefactors of desorption were 1.5 decades off, mostly too high, which only just passes, but is no better than guessing one value for all. The 16 free-energy barriers to a first reaction on metals were 26% off, mostly too low, which misses (rev-vdW-DF2 was 26% off, mostly too low, and misses). The 14 free-energy barriers to a layer's decomposition on metals were 51% off, mostly too high, which misses, and is no better than guessing one value for all (rev-vdW-DF2 was 50% off, and misses). The worst was four times too high, in a perfect layer that left its fragments no free site, and 3 more layers gave no value. The 10 chances that a precursor reacts at a collision were 4.2 decades off, too high in 8, which misses, and is no better than guessing one value for all (rev-vdW-DF2 was 4.0 decades off, too high in 8, and misses). About half of those references are our estimates from the dose that saturates a face, whereas the calculation is for its best site. The 12 chances that H₂ or CH₄ reacts at a collision with a metal were 1.6 decades off, too high in 12, which passes (rev-vdW-DF2 was 1.0 decades off, too high in 10, and passes). The 43 full layers' densities were 27% off, which misses. On metals the outcome was right for 42 of 43 molecules that react on heating, and 18 of 27 that leave whole, which misses. Another 5 of its slowest cases hadn't ended. No rate was checked for a precursor of Mo, Ru or Hf, on a native oxide, or for any precursor on a layer. The Si₃N₄ slab isn't in its lowest form. The values here count from the slab as it was prepared, unless they say otherwise.", "definitions": "Energies are electronic ones, in eV, with no zero-point term. A binding energy, a top and a reaction energy count from the surface and the molecule apart, and are negative where they lie lower. A reaction's top is its highest saddle, or what stands in for one, and its products may lie higher still. Its barrier is that top above the whole molecule's bound state, as it's given. No barrier was searched between that state and the gas or a path's start, so the desorption barrier is taken as the binding's size. A reaction's values are those of the site where its path was followed, and its product may lie lower at another. A table of the fastest reaction's rates takes each method's own fastest at each temperature. But on a layer each reaction's way in from the gas was followed too, and gives the top where it's the harder step. A layer's loss counts from the intact layer, with any co-reactant apart. It's that of one of the better-held molecules, so a weaker one may go sooner, and the last ones later. A method that has no value for it is given r²SCAN+rVV10's in the fates. Those and the uptakes are a freshly dosed layer's, before any co-reactant. A star marks what is bound to the surface, and ·H a molecule or ligand that has taken up a hydrogen.", "rates": {"about": "Rates are by transition-state theory, from each named method's energies on r²SCAN+rVV10's structures, with a value for each temperature. The spread is the range of the methods' logarithms. rev-vdW-DF2 and optB88-vdW are close kin, so their agreement shows little. Gases are ideal, with their translation, rigid rotation, symmetry number and spin. Calculated vibrations are r²SCAN+rVV10's harmonic ones, of the whole molecule and of the surface's light atoms that it engages. A small imaginary one counts as real, and any under 50 cm⁻¹ is raised to that. Vibrations from the clean face are r²SCAN+rVV10's harmonic ones for the same sort of state without the inhibitor, so they leave out any entropy that crowding takes. Estimated vibrations come from a rule of ours, which turns a gas's rigid motions into soft vibrations and is fitted to calculated ones, so their prefactors are only typical ones. On 919 calculated states, most of them outside that fit, it misses the free energy's thermal part by 12% on average (about 13-fold in a rate at 280 °C), and by far more with bulky ligands, so it's shifted to match a like calculated state where there is one. Every site is taken to cover 0.2 nm², to match the calculated one, to ignore its neighbours and to trap each molecule that strikes it while it's empty. Desorption follows from that by detailed balance. “At once” marks a constant over kT/h, about 10¹³ s⁻¹, where this theory fails and no spread is given. A reaction's rate is how fast an unreacted site is converted for good, if that were its only reaction. A product can fall back until its by-product leaves, or until a further step uses it up, which is assumed to take a second. Only the time that a site spends unreacted is counted, so a rate can exceed that step's. An H atom that splits off an arriving molecule on a metal is assumed not to return. The rate includes the wait for a molecule, so it can't exceed the collisions, and methods that all reach that limit may still differ on the barrier. Tunnelling, other conformers and a weakly bound molecule's free gliding are left out, so the spread isn't the whole error. These are single steps on an ideal face, and not rates of growth.", "celsius": [150, 250, 350], "pressures_Pa": {"precursor": 10, "inhibitor": 100}}, "surfaces": {"W(110)": {"is": "bare W(110)", "work_function_eV": {"r²SCAN+rVV10": 4.99}}, "Si₃N₄": {"is": "amorphous Si₃N₄ with 4.3 NH₂ and 4.3 NH per nm²", "note": "This is one patch of 1.2 nm² of one glass, whose sites differ from each other and from other patches'. Its top has tetrahedra that share an edge, which may be unusually reactive.", "slab's_band_edges_from_the_vacuum_eV": {"r²SCAN+rVV10": {"highest_filled": -4.53, "lowest_empty": -0.76}, "HSE06-D3(BJ)": {"highest_filled": -5.15, "lowest_empty": -0.75}}}}, "precursor_on_the_clean_surfaces": {"W(110)": {"cell": "1.13 nm², 64 atoms before the gas, 3×3 k-points and 510 eV", "whole_molecule": {"held_by": "4 bonds between its Hf and the face's W and 3 bonds between its Cl and the face's W", "shortest_distances_Å": {"its Hf to the face's W": 2.76, "its Cl to the face's W": 2.51}, "its_most_stretched_bond": "Hf–Cl, by 10%", "bader_charge_of_the_bound_molecule_e": -0.65, "binding_energy_eV": {"r²SCAN+rVV10": -3.09, "rev-vdW-DF2": -2.74, "optB88-vdW": -2.7, "spread": "0.39 eV (13%)"}, "vibrations": "calculated", "desorption": {"log10_prefactor_per_second_at_250_C": 17.4, "log10_rate_constant_per_second": {"r²SCAN+rVV10": [-18.1, -11.3, -6.7], "rev-vdW-DF2": [-14.0, -8.0, -3.9], "optB88-vdW": [-13.5, -7.6, -3.6], "spread": [4.6, 3.7, 3.1]}}}, "fastest_reaction_by_r²SCAN+rVV10_at_250_C": {"equation": "HfCl₄ → HfCl₃* + Cl*", "doubts": ["Some of these results are doubtful; see the notes after them."], "sort": "scission of its Hf–Cl bond", "lengths_at_its_top_Å": {"Hf–Cl, parting": 3.27}, "bader_charge_of_the_gas's_atoms_at_its_end_e": -1.16, "reaction_energy_eV": {"rev-vdW-DF2": -2.66, "optB88-vdW": -2.48}, "vibrations": "calculated", "log10_prefactor_per_second_at_250_C": 12.2, "notes_on_the_results": {"doubts": ["By r²SCAN+rVV10 at 250 °C its product mostly falls back, so its rate rests on the assumed further step, and would be higher if that is quicker, as when its parts move apart on the metal or one of them desorbs."]}}}, "Si₃N₄": {"cell": "1.16 nm², 105 atoms before the gas, 1×1 k-points and 510 eV", "whole_molecule": {"held_by": "2 bonds between its Hf and the face's N and 1 hydrogen bond between its Cl and the face's H", "shortest_distances_Å": {"its Hf to the face's N": 2.32, "its Cl to the face's H": 2.37}, "its_most_stretched_bond": "Hf–Cl, by 7%", "bader_charge_of_the_bound_molecule_e": -0.2, "binding_energy_eV": {"r²SCAN+rVV10": -2.08, "rev-vdW-DF2": -1.84, "optB88-vdW": -2.03, "HSE06-D3(BJ)": -2.35, "ωB97M-V": -2.29, "spread": "0.51 eV (25%)"}, "vibrations": "calculated", "desorption": {"log10_prefactor_per_second_at_250_C": 17.7, "log10_rate_constant_per_second": {"r²SCAN+rVV10": [-5.6, -1.1, 1.9], "rev-vdW-DF2": [-2.8, 1.1, 3.8], "optB88-vdW": [-5.0, -0.7, 2.3], "HSE06-D3(BJ)": [-8.9, -3.8, -0.3], "ωB97M-V": [-8.2, -3.2, 0.1], "spread": [6.1, 4.9, 4.1]}}}, "fastest_reaction_by_r²SCAN+rVV10_at_250_C": {"equation": "N–H* + HfCl₄ → N–HfCl₃* + HCl", "sort": "exchange of its Cl with the face's N–H", "lengths_at_its_top_Å": {"N–H, parting": 1.52, "Hf–Cl, parting": 4.18, "Hf–N, forming": 2.13}, "reaction_energy_with_the_by_product_in_the_gas_eV": {"r²SCAN+rVV10": -0.81, "rev-vdW-DF2": -0.64, "optB88-vdW": -0.76, "HSE06-D3(BJ)": -1.02, "ωB97M-V": -0.99, "spread": "0.38 eV (47%)"}, "desorption_barrier_of_the_by_product_eV": {"r²SCAN+rVV10": 0.48, "rev-vdW-DF2": 0.44, "optB88-vdW": 0.48, "HSE06-D3(BJ)": 0.49, "ωB97M-V": 0.37, "spread": "0.12 eV (25%)"}, "vibrations": "calculated", "log10_prefactor_per_second_at_250_C": 12.0}}}, "inhibitor_on_the_clean_surfaces": {"W(110)": {"cell": "1.13 nm², 64 atoms before the gas, 3×3 k-points and 510 eV", "whole_molecule": {"held_by": "1 bond between its N and the face's W", "shortest_distances_Å": {"its N to the face's W": 2.48}, "its_most_stretched_bond": "Si–N, by 6%", "bader_charge_of_the_bound_molecule_e": -0.09, "binding_energy_eV": {"r²SCAN+rVV10": -1.25, "rev-vdW-DF2": -0.95, "optB88-vdW": -0.99, "spread": "0.30 eV (24%)"}, "vibrations": "calculated", "desorption": {"log10_prefactor_per_second_at_250_C": 20.0, "log10_rate_constant_per_second": {"r²SCAN+rVV10": [5.6, 8.3, 10.2], "rev-vdW-DF2": [9.1, 11.2, 12.6], "optB88-vdW": [8.7, 10.9, 12.3], "spread": [3.5, 2.9, 2.4]}}}, "fastest_reaction_by_r²SCAN+rVV10_at_250_C": {"equation": "SiMe₂(tBu)(NMe₂) → C₈H₂₀NSi* + H*, by C–H scission", "doubts": ["Some of these results are doubtful; see the notes after them."], "sort": "scission of one of its C–H bonds", "lengths_at_its_top_Å": {"C–H, parting": 1.37}, "bader_charge_of_the_gas's_atoms_at_its_end_e": -1.08, "reaction_energy_eV": {"r²SCAN+rVV10": -2.43, "rev-vdW-DF2": -1.98, "optB88-vdW": -1.9, "spread": "0.53 eV (22%)"}, "vibrations": "calculated", "log10_prefactor_per_second_at_250_C": 12.5, "notes_on_the_results": {"doubts": ["Its reaction energy is that of a lower form of the product, to which no way was calculated."]}}, "other_reactions": [{"equation": "SiMe₂(tBu)(NMe₂) → SiMe₂(tBu)* + NMe₂*", "no_result": "DFT followed it, but its top, its product or its rate was unsound, so its values are left out. As calculated it wasn't clearly faster than those that are given, though it might be."}]}, "Si₃N₄": {"cell": "1.16 nm², 105 atoms before the gas, 1×1 k-points and 510 eV", "whole_molecule": {"held_by": "1 hydrogen bond between its N and the face's H", "shortest_distances_Å": {"its N to the face's H": 2.18}, "bader_charge_of_the_bound_molecule_e": 0.01, "binding_energy_eV": {"r²SCAN+rVV10": -0.72, "rev-vdW-DF2": -0.63, "optB88-vdW": -0.86, "HSE06-D3(BJ)": -0.77, "ωB97M-V": -0.8, "spread": "0.23 eV (32%)"}, "vibrations": "calculated", "desorption": {"log10_prefactor_per_second_at_250_C": 18.4, "log10_rate_constant_per_second": {"r²SCAN+rVV10": [11.2, 12.6, "at once"], "rev-vdW-DF2": [12.3, "at once", "at once"], "optB88-vdW": [9.5, 11.2, 12.4], "HSE06-D3(BJ)": [10.6, 12.1, 13.1], "ωB97M-V": [10.2, 11.8, 12.9], "spread": [2.8, null, null]}}}, "fastest_reaction_by_r²SCAN+rVV10_at_250_C": {"equation": "N–H* + SiMe₂(tBu)(NMe₂) → N–SiMe₂(tBu)* + HNMe₂", "sort": "exchange of its NMe₂ with the face's N–H", "lengths_at_its_top_Å": {"N–H, parting": 1.63, "H–N, forming": 1.08, "Si–N, forming": 2.31}, "reaction_energy_with_the_by_product_in_the_gas_eV": {"r²SCAN+rVV10": -0.58, "rev-vdW-DF2": -0.49, "optB88-vdW": -0.63, "HSE06-D3(BJ)": -0.73, "ωB97M-V": -0.63, "spread": "0.24 eV (41%)"}, "desorption_barrier_of_the_by_product_eV": {"r²SCAN+rVV10": 0.35, "rev-vdW-DF2": 0.29, "optB88-vdW": 0.43, "HSE06-D3(BJ)": 0.37, "ωB97M-V": 0.4, "spread": "0.14 eV (40%)"}, "vibrations": "calculated", "log10_prefactor_per_second_at_250_C": 11.1}}}, "inhibitor_layers": {"W(110)": {"form": "a layer of SiC₈H₂₀N from SiMe₂(tBu)(NMe₂), held by C–W and N–W bonds (SiMe₂(tBu)(NMe₂) → SiC₈H₂₀N* + ½ H₂)", "doubts": ["Some of these results are doubtful; see the notes after them."], "molecules_in_the_cell": 3, "molecules_per_nm2": 2.0, "height_Å": 6.9, "bonds_to_the_face": {"C–W": {"for_each_molecule": 2.3, "mean_Å": 2.38}, "N–W": {"for_each_molecule": 0.7, "mean_Å": 2.4}}, "share_of_the_face_hidden_from_above": 0.94, "widest_opening_from_above_Å": 1.2, "widest_opening_with_one_missing_Å": 6.4, "energy_of_adding_the_first_eV": {"r²SCAN+rVV10": -1.59, "rev-vdW-DF2": -1.33, "optB88-vdW": -1.3, "spread": "0.29 eV (18%)"}, "loss_by_heat": {"equation": "C₈H₂₀NSi* → CH₂* + C₇H₁₈NSi*", "doubts": ["Only the scission of one of each molecule's Si–C bonds was searched. Its other bonds may part far sooner.", "Some of these results are doubtful; see the notes after them."], "reaction_energy_eV": {"r²SCAN+rVV10": -0.14, "rev-vdW-DF2": 0.06, "optB88-vdW": 0.27, "spread": "0.41 eV (293%)"}, "vibrations": "calculated and estimated", "log10_rate_of_crossing_its_top_per_molecule_per_second": {"r²SCAN+rVV10": [8.9, 9.7, 10.2], "rev-vdW-DF2": [8.1, 9.1, 9.7], "optB88-vdW": [6.2, 7.5, 8.4], "spread": [2.7, 2.2, 1.8]}, "notes_on_the_results": {"doubts": ["By r²SCAN+rVV10 at 250 °C its product mostly falls back, so its rate of crossing is an upper limit on its decomposing by this path.", "In C₈H₂₀NSi* → CH₂* + C₇H₁₈NSi* nothing was followed to the gas. Its products lie where the path ended, which may be far above their lowest places. So the molecule may decompose nearly as fast as it crosses that top."]}}, "notes_on_the_results": {"doubts": ["The program warned of the cell with 2 molecules (density in vacuum).", "The program warned of the cell with 3 molecules (density in vacuum).", "The program warned of the cell with 4 molecules (density in vacuum).", "The program warned of the layer with a hole (density in vacuum)."]}}, "Si₃N₄": {"no_layer": "No layer was built, since by r²SCAN+rVV10 the whole molecule leaves within a second even at 100 °C, and no reaction that was found would leave a lasting product within an hour at 1 kPa and up to 400 °C."}}, "precursor_on_a_full_layer": {"W(110)": {"note": "These take the layer as given, though r²SCAN+rVV10 doesn't show it to stay at 150 or 250 or 350 °C.", "cell": "1.48 nm², with 174 atoms in the slab and its layer, 2×2 k-points and a cutoff of 510 eV", "doubts": ["Some of these results are doubtful; see the notes after them."], "whole_molecule": {"held_by": "no bond or hydrogen bond, going by distances", "shortest_distances_Å": {"its Cl to an inhibitor's H": 2.91}, "height_of_its_Hf_above_the_undisturbed_layer's_highest_heavy_atom_Å": 1.3, "bader_charge_of_the_bound_molecule_e": -0.03, "binding_energy_eV": {"r²SCAN+rVV10": -0.48, "rev-vdW-DF2": -0.45, "optB88-vdW": -0.65, "spread": "0.20 eV (42%)"}, "vibrations": "estimated", "desorption": {"log10_prefactor_per_second_at_250_C": 16.5, "log10_rate_constant_per_second": {"r²SCAN+rVV10": [12.1, 12.9, "at once"], "rev-vdW-DF2": [12.5, "at once", "at once"], "optB88-vdW": [10.0, 11.3, 12.1], "spread": [2.5, null, null]}}}, "other_reactions": [{"equation": "[C₈H₂₀NSi]* + HfCl₄ → Cl* + [C₈H₂₀NSi]HfCl₃*, where the inhibitor's group is in square brackets", "doubts": ["Some of these results are doubtful; see the notes after them."], "r²SCAN+rVV10": {"reaction_energy_eV": 0.37}, "notes_on_the_results": {"doubts": ["At 250 °C its product mostly falls back.", "Its saddle wasn't followed down to the reactants and the products."]}}], "notes_on_the_results": {"doubts": ["The whole precursor also has a lower state between the inhibitors. The rates don't wait in it, and so may be too high where it's cool."]}}}, "precursor_on_a_layer_with_one_molecule_missing": {"W(110)": {"note": "These take the layer as given, though r²SCAN+rVV10 doesn't show it to stay at 150 or 250 or 350 °C.", "cell": "1.48 nm², with 144 atoms in the slab and its layer, 2×2 k-points and a cutoff of 510 eV", "not_searched": ["No further reaction was searched, since in the learned potential the precursor reacts freely with the face itself."], "whole_molecule": {"held_by": "bonding of its Hf to the face's W and bonding of its Cl to the face's W", "shortest_distances_Å": {"its Cl to the face's W": 2.65, "its Hf to the face's W": 2.54}, "height_of_its_Hf_above_the_undisturbed_layer's_highest_heavy_atom_Å": -3.6, "bader_charge_of_the_bound_molecule_e": -0.98, "binding_energy_eV": {"r²SCAN+rVV10": -3.41, "rev-vdW-DF2": -3.01, "optB88-vdW": -3.09, "spread": "0.40 eV (12%)"}, "vibrations": "estimated", "desorption": {"log10_prefactor_per_second_at_250_C": 18.3, "log10_rate_constant_per_second": {"r²SCAN+rVV10": [-21.6, -14.0, -8.8], "rev-vdW-DF2": [-16.8, -10.0, -5.5], "optB88-vdW": [-17.8, -10.9, -6.2], "spread": [4.8, 4.0, 3.3]}}}, "fastest_reaction_by_r²SCAN+rVV10_at_250_C": {"equation": "HfCl₄ → HfCl₃* + Cl*", "doubts": ["Some of these results are doubtful; see the notes after them."], "sort": "scission of its Hf–Cl bond", "lengths_at_its_top_Å": {"Hf–Cl, parting": 3.15}, "reaction_energy_eV": {"r²SCAN+rVV10": -3.08, "rev-vdW-DF2": -2.63, "optB88-vdW": -2.6, "spread": "0.48 eV (16%)"}, "vibrations": "from the clean face and estimated", "log10_prefactor_per_second_at_250_C": 13.1, "notes_on_the_results": {"doubts": ["By r²SCAN+rVV10 at 250 °C its product mostly falls back, so its rate rests on the assumed further step, and would be higher if that is quicker, as when its parts move apart on the metal or one of them desorbs."]}}, "other_reactions": [{"equation": "HfCl₄ → its products* (Hf–Cl parted)", "doubts": ["Some of these results are doubtful; see the notes after them."], "r²SCAN+rVV10": {"reaction_energy_eV": -2.95}, "notes_on_the_results": {"doubts": ["No barrier was found.", "At 250 °C its product mostly falls back.", "That nothing hinders its way from the gas is the learned potential's finding alone."]}}]}}, "comparison": {"about": "These are calculated steps on ideal slabs, and no forecast of whether or where a film grows, even where the methods agree. A rule that we built on such steps called 22 of 50 published cases of selective deposition rightly (44%), where always saying “no selectivity” gets 25. What follows comes from the same states as the rates above. The precursor's uptake is how often an empty site gains it for at least a second. Where the bound molecule stays that long, every collision is assumed to count, less any that a calculated saddle before that state turns back. Otherwise it's the collisions times the chance of its likeliest reaction that leaves its central atom there. It has a range where a product can fall back or carry that atom off, or where the whole molecule, if it ignored its neighbours, would fill most sites but leaves within a second, as the further step that uses that state up takes a second or no time. Where r²SCAN+rVV10 has a by-product leave within that second, its calculated exit is the further step, and gives no range. By our own criterion the inhibitor stays where a lone molecule takes the layer's form within 100 s at 100 Pa, and then can't return to the gas within a second. A form that loses an H to a metal, or an acidic one to a bare metallic nitride's N or a metal's adsorbed O (whose hop to the metal is assumed), stays instead unless it's over 0.2 eV uphill in free energy, with that H adsorbed or gone as H₂ at 0.1 Pa, and always where we lack the H's energy. The layer is then taken to be complete, unless heat removes one of its molecules, or takes one over the top of a scission on a metal (other than a β hydrogen's), within a second, which may only thin it, and the precursor then has no rate. Nor has it where a form that wouldn't last crosses such a top, or loses one of two fragments other than H, sooner than it returns to the gas. Otherwise, where no form stays the surface is taken to be clean, though a few molecules may still break there, and where only another form does, whose layer wasn't calculated, the precursor has no rate. A layer is full by our own cut-off on what a further molecule gains, and a missing molecule's site is as it was before the inhibitor came. Further bonds, cross-links and reactions of a molecule's leftover ligands are left out, and only a few sorts of loss were searched. A form that has given off a by-product is assumed not to return, though on a hydroxylated oxide it might, by taking a neighbouring OH's proton.", "the_inhibitor's_fate": {"W(110)": {"note": "These leave out a possible way of decomposing, which wasn't searched.", "r²SCAN+rVV10": ["thins or decomposes", "thins or decomposes", "thins or decomposes"], "rev-vdW-DF2": ["thins or decomposes", "thins or decomposes", "thins or decomposes"], "optB88-vdW": ["thins or decomposes", "thins or decomposes", "thins or decomposes"]}, "Si₃N₄": {"r²SCAN+rVV10": ["reacts too slowly to stay", "reacts too slowly to stay", "reacts too slowly to stay"], "rev-vdW-DF2": ["reacts too slowly to stay", "reacts too slowly to stay", "reacts too slowly to stay"], "optB88-vdW": ["reacts too slowly to stay", "reacts too slowly to stay", "reacts too slowly to stay"], "HSE06-D3(BJ)": ["reacts too slowly to stay", "reacts too slowly to stay", "reacts too slowly to stay"], "ωB97M-V": ["reacts too slowly to stay", "reacts too slowly to stay", "reacts too slowly to stay"]}}, "log10_of_the_precursor's_uptake_on_W(110)_over_that_on_Si₃N₄": {"without the inhibitor": {"r²SCAN+rVV10": [0.0, 0.0, 0.0], "rev-vdW-DF2": [0.0, 0.0, 0.0], "optB88-vdW": [0.0, 0.0, 0.0], "spread": [0.0, 0.0, 0.0]}}, "at_250_C": {"the inhibitor": "By r²SCAN+rVV10, on W(110) the inhibitor thins or decomposes, and on Si₃N₄ it reacts too slowly to stay. On W(110) heat breaks up a better-held molecule of the layer in very roughly 10^-10 s (C₈H₂₀NSi* → CH₂* + C₇H₁₈NSi*, -0.1 eV), though its fragments may rejoin. What that leaves can differ from the calculated gap.", "without the inhibitor": "By r²SCAN+rVV10, on W(110) the precursor binds by 3.1 eV and stays, and is assumed to be taken up at every collision, which is an upper limit, as any barrier on its way in is left out. On Si₃N₄ the precursor binds by 2.1 eV and stays, and is assumed to be taken up at every collision, which is an upper limit, as any barrier on its way in is left out. Its calculated uptake is within tenfold on the two by all 3 methods. It's over 1 s⁻¹ on both by all 3 methods."}}}